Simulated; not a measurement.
{"formula": "Zr2ON2", "space_group": "P1", "property": "elastic stiffness", "method": {"name": "r²SCAN, from the stresses under strains of about 1% with the atoms relaxed, at 0 K", "program": "dft", "known_error": "In our tests of r²SCAN on semiconductors and insulators without moments, the bulk modulus was typically 6% from the measured one (167 crystals), and the shear modulus 4%, mostly too high (57)."}, "notes": ["The constants are the independent ones, in Voigt's notation, with x along a and y in the plane of a and b.", "The first three moduli are a polycrystal's, as Hill's means of Reuss's and Voigt's bounds, and they give the sound speeds and the Debye temperature. The hydrostatic bulk modulus is a single crystal's, in the limit of zero pressure. The minimum conductivity is Cahill's estimate of what vibrations alone would carry in the same solid fully disordered, at high temperature, and isn't the crystal's.", "An elastically stable crystal can still have unstable vibrations.", "The remaining notes are on the crystal's structure and ground state.", "The gap in r²SCAN is typically 20 to 30% too narrow, by our tests."], "structure": {"cell": {"a": 8.772, "b": 8.777, "c": 8.796, "alpha": 109.43, "beta": 109.42, "gamma": 109.43}, "sites": [["Zr", "1a", 0, 0, 0], ["Zr", "1a", 0.0034, 0.5009, 0.4927], ["Zr", "1a", 0.0417, 0.7843, 0.3204], ["Zr", "1a", 0.2204, 0.7494, 0.0427], ["Zr", "1a", 0.2468, 0.0384, 0.7793], ["Zr", "1a", 0.255, 0.5306, 0.274], ["Zr", "1a", 0.2833, 0.3145, 0.5337], ["Zr", "1a", 0.4686, 0.2919, 0.2493], ["Zr", "1a", 0.5011, 0.0689, 0.5691], ["Zr", "1a", 0.5083, 0.5642, 0.0707], ["Zr", "1a", 0.5472, 0.7828, 0.8189], ["Zr", "1a", 0.7258, 0.2554, 0.0321], ["Zr", "1a", 0.7561, 0.5425, 0.7958], ["Zr", "1a", 0.7682, 0.0334, 0.2855], ["Zr", "1a", 0.7939, 0.8163, 0.5347], ["Zr", "1a", 0.9738, 0.2852, 0.7532], ["O", "1a", 0.2691, 0.9977, 0.0209], ["O", "1a", 0.2881, 0.5862, 0.5601], ["O", "1a", 0.4779, 0.9811, 0.7651], ["O", "1a", 0.4828, 0.814, 0.0487], ["O", "1a", 0.5336, 0.2929, 0.51], ["O", "1a", 0.7093, 0.0237, 0.5082], ["O", "1a", 0.7205, 0.2746, 0.3046], ["O", "1a", 0.9924, 0.5461, 0.7497], ["N", "1a", 0.0186, 0.7618, 0.5628], ["N", "1a", 0.0258, 0.2645, 0.5219], ["N", "1a", 0.0286, 0.0806, 0.7959], ["N", "1a", 0.2144, 0.2612, 0.255], ["N", "1a", 0.222, 0.4937, 0.0114], ["N", "1a", 0.2513, 0.0718, 0.5507], ["N", "1a", 0.3071, 0.8094, 0.3191], ["N", "1a", 0.4964, 0.303, 0.0142], ["N", "1a", 0.5145, 0.5245, 0.8152], ["N", "1a", 0.528, 0.5654, 0.3303], ["N", "1a", 0.7394, 0.7598, 0.7379], ["N", "1a", 0.7636, 0.3014, 0.8239], ["N", "1a", 0.7889, 0.7995, 0.2727], ["N", "1a", 0.7944, 0.0447, 0.0563], ["N", "1a", 0.9824, 0.4986, 0.2432], ["N", "1a", 0.984, 0.7709, 0.0531]], "relaxed_in": "r²SCAN", "starting_structure": "a calculated one from the Materials Project"}, "values": {"bulk_modulus_GPa": 213, "shear_modulus_GPa": 99.7, "young_modulus_GPa": 259, "poisson_ratio": 0.3, "elastically_stable": true, "elastic_constants_GPa": {"C11": 349, "C12": 143, "C13": 145, "C22": 350, "C23": 148, "C33": 346, "C44": 102, "C55": 96.9, "C66": 98.0, "C14": 1.4, "C15": -0.2, "C16": -0.9, "C24": -0.4, "C25": -0.2, "C26": -8.3, "C34": 2.9, "C35": 1.2, "C36": 6.3, "C45": 8.9, "C46": 0.4, "C56": 0.4}, "density_g_per_cm3": 5.76, "hydrostatic_bulk_modulus_GPa": 213, "bulk_modulus_bounds_GPa": [213, 213], "shear_modulus_bounds_GPa": [99.3, 100.0], "universal_anisotropy_index": 0.03, "bulk_over_shear_modulus": 2.14, "young_moduli_along_x_y_z_GPa": [266, 262, 258], "linear_compressibilities_along_x_y_z_per_TPa": [1.58, 1.55, 1.57], "longitudinal_sound_speed_km_per_s": 7.75, "transverse_sound_speed_km_per_s": 4.16, "mean_sound_speed_km_per_s": 4.64, "debye_temperature_K": 587, "minimum_lattice_thermal_conductivity_W_per_m_K": 1.6}, "ground_state": {"method": "r²SCAN", "program": "dft", "energy_above_hull_meV_per_atom": 0, "magnetic_order": "none"}, "run_times": {"this_property": ["r²SCAN relaxation in a fixed cell for the elastic constants, 13 runs (40 atoms, 48 k-points): from 58 s (3 steps) to 1.9 min (5 steps) on 16 vCPUs (AMD EPYC), summing to 19 min."]}}